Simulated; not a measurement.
{"formula": "C3H10Br3NSn", "space_group": "P2_1", "property": "effective masses", "method": {"name": "r²SCAN+rVV10 without spin–orbit coupling or phonons, as the bare bands' conductivity masses, averaged over each edge's carriers at 300 K", "program": "The DFT code and BoltzTraP2 26.3.1", "known_error": "We have no test on crystals of molecules, whose masses depend strongly on the functional, and whose real carriers often hop as small polarons."}, "notes": ["A carrier's mass is the harmonic mean over directions.", "The distance to the next band is the least at one k-point, among the states within 0.1 eV of the edge.", "Spin–orbit coupling on its heavy atoms can change the masses markedly.", "Coordinates of k are in the reciprocal axes of the conventional cell.", "The remaining notes are on the crystal's structure and ground state.", "In a crystal of molecules, the gap in r²SCAN+rVV10 was typically 35 to 45% narrower than by G₀W₀ in our tests.", "With spin–orbit coupling a gap in r²SCAN+rVV10 is usually too narrow, so it needn't be nearer the real one than the gap without."], "structure": {"cell": {"a": 6.172, "b": 12.323, "c": 6.41, "beta": 95.9}, "sites": [["N", "2a", 0.0297, -0.0023, 0.0862], ["H", "2a", 0.0816, 0.5521, 0.6328], ["H", "2a", 0.0814, 0.9278, 0.7958], ["H", "2a", 0.0645, 0.1505, 0.9484], ["H", "2a", 0.1682, 0.5008, 0.2003], ["H", "2a", 0.1289, 0.9425, 0.17], ["H", "2a", 0.1384, 0.3707, 0.0792], ["H", "2a", 0.2516, 0.4539, 0.7749], ["H", "2a", 0.2455, 0.5907, 0.8674], ["H", "2a", 0.2187, 0.1316, 0.1981], ["H", "2a", 0.3029, 0.0681, 0.9683], ["Sn", "2a", 0.4278, 0.774, 0.4926], ["C", "2a", 0.0546, 0.4451, 0.1147], ["C", "2a", 0.1512, 0.5255, 0.787], ["C", "2a", 0.1646, 0.0944, 0.0479], ["Br", "2a", -0.0114, 0.7652, 0.4464], ["Br", "2a", 0.423, 0.7893, 0.0731], ["Br", "2a", 0.419, 0.9906, 0.5386]], "relaxed_in": "r²SCAN+rVV10", "starting_structure": "a measured one from the Crystallography Open Database"}, "values": {"electron_mass_mₑ": 0.85, "electron_masses_by_direction_mₑ": {"at 16° from c": 0.69, "at 16° from the normal to the bc plane": 0.96, "along b": 0.97}, "electron_density_of_states_mass_mₑ": 1.7, "effective_density_of_conduction_states_at_300_K_per_cm3": 5.5e+19, "conduction_bottom_at": "zone-boundary point k = (0.5, 0, −0.5)", "distance_to_the_next_conduction_band_eV": 0.01, "hole_mass_mₑ": 0.65, "hole_masses_by_direction_mₑ": {"along b": 0.46, "normal to the bc plane": 0.66, "along c": 1.1}, "hole_density_of_states_mass_mₑ": 0.65, "effective_density_of_valence_states_at_300_K_per_cm3": 1.3e+19, "valence_top_at": "zone-boundary point k = (0.5, 0, −0.5)", "distance_to_the_next_valence_band_eV": 0.38}, "ground_state": {"method": "r²SCAN+rVV10", "program": "dft", "energy_above_hull_meV_per_atom": 67, "magnetic_order": "none"}, "notes_on_the_results": {"notes": ["The remaining notes are on the crystal's structure and ground state.", "Its volume ends 7% smaller than in the measured structure from which it began. The calculation leaves out thermal and zero-point expansion."]}, "run_times": {"this_property": ["r²SCAN+rVV10 single point with band energies, 7 runs (36 atoms, 18 k-points): from 8 s (bands at 1 k-point) to 57 s (bands at 320 k-points) on 16 vCPUs (AMD EPYC), summing to 3.6 min.", "BoltzTraP2, band interpolation and Boltzmann transport (36 atoms, 7 bands, 780 irreducible k-points): 28 s on 4 vCPUs (Intel Xeon).", "Together these used 59 vCPU-minutes."]}}